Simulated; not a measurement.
{"formula": "RhSi", "space_group": "P2_1/c", "property": "orbital make-up of the electronic states", "method": {"name": "r²SCAN, with Löwdin's projections of the states", "program": "our DFT code", "known_error": "In our tests on 61 crystals, our DFT code and VASP agreed within 0.05 eV on a centre and 1 point on a share nine times in ten, but another choice of orbitals often changes a share by 10 to 60% of itself, and typically moves a centre by 0.1 eV, or by 0.3 for an early metal's d and 0.7 for a metal's p."}, "notes": ["Our DFT code projects the states on free atoms' orbitals, made orthogonal by Löwdin's method, and our own script averages over energy, so counts and shares are approximate.", "A shell's centre is the mean energy of the middle 80% of its filled states, over all its element's atoms, and its marks are the means around their 10% and 90% points. Its count includes its share of the bonds, so a formally empty shell has one too.", "Energies are from the Fermi level, and states are counted down to −12 eV, or −17 for Si 3p. A shell may have gaps between its marks, so its centre is a mean and needn't be a level. Weight in a distant band can pull a mark far out, and the centre too.", "Densities of states are of both spins, and are converged to about 5%, except beside narrow peaks and in dips. Those at the Fermi level are averaged over about 0.1 eV, so beside a steep edge they take in its tail.", "The rest of the states lies in shells that aren't named, such as most elements' outer s, or in no orbital, as between the atoms. Most metals' empty p shells aren't projected on, so their neighbours' counts and shares take in part of that weight.", "The remaining notes are on the crystal's structure and ground state.", "A real form can lie above another if it is made at high pressure or temperature. DFT can also misrank two forms, as r²SCAN puts rutile above anatase, and hcp Co above bcc."], "caution": "The crystal's structure or ground state is in some doubt; see the notes after the results.", "values": {"filled_shells": {"Rh 4d": {"electrons_per_atom": 8.4, "centre_eV": -3.77, "lower_mark_eV": -6.6, "upper_mark_eV": -1.5}, "Si 3p": {"electrons_per_atom": 2.6, "centre_eV": -5.12, "lower_mark_eV": -9.2, "upper_mark_eV": -1.7}}, "states_at_the_fermi_level_per_eV_per_atom": 0.074, "mean_states_per_eV_per_atom_in_ranges_from_the_fermi_level": {"−1.5 to 0 eV": 0.38, "−0.3 to 0 eV": 0.063, "0 to 0.3 eV": 0.12, "0 to 1.5 eV": 0.33}, "shares_at_the_fermi_level_percent": {"Rh 4d": 63, "Si 3p": 25, "the rest": 12}, "states_at_the_fermi_level_per_eV_per_atom_of_its_element": {"Rh 4d": 0.093, "Si 3p": 0.036}}, "structure": {"cell": {"a": 4.563, "b": 4.567, "c": 5.584, "beta": 114.92}, "sites": [["Rh", "4e", 0.2, 0.1432, 0.3802], ["Si", "4e", 0.2851, 0.646, 0.5555]], "relaxed_in": "r²SCAN", "starting_structure": "a measured one from the Crystallography Open Database"}, "ground_state": {"method": "r²SCAN", "program": "our DFT code", "energy_above_hull_meV_per_atom": 24, "magnetic_order": "none"}, "notes_on_the_results": {"notes": ["Within 1.5 eV of the Fermi level the density of states, per eV and atom and averaged over about 0.1 eV, is highest (0.74) at −1.35 eV. Within 1.5 eV of the Fermi level it is lowest (0.060) at −0.15 eV.", "The remaining notes are on the crystal's structure and ground state.", "The crystal lies 24 meV per atom above another structure of this formula, one from the Materials Project in space group Pnma."]}, "run_times": {"this_property": ["Our DFT code, r²SCAN single point with density of states (8 atoms, 504 k-points, 3,120-point k-mesh for the density of states): 26 s on 16 vCPUs (AMD EPYC)."]}}